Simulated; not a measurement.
{"formula": "NaLa2OsO6", "space_group": "P2_1/c", "property": "relaxed structure and formation energy", "method": {"name": "r²SCAN", "program": "dft", "known_error": "On oxides and halides in our tests, it missed measured formation enthalpies by 0.07 eV per atom and volumes by 1% on average. Its competing phases and elements may have used any of our builds. Put on one zero, their energies agreed within 0.13 meV per atom in nine of ten, but about one magnetic run in fifty ended in another state."}, "notes": ["A learned potential took the relaxation's first steps, and DFT finished it. No distortion of lower symmetry was looked for, except any that an order of spins or orbitals brings, so the crystal may be unstable against one.", "The values with spin–orbit coupling rest on a further run, with no atom moved and the spins started along c. All the others leave it out.", "The hull is built from a list of measured and predicted phases of these elements, in the same method. Most of those were relaxed by a learned potential and then loosely by DFT, which in a few left the potential's cell as it was.", "In our tests the cohesive energies of 22 transition metals missed by 0.4 eV per atom on average, and a compound carries its elements' errors in proportion.", "A label such as O1 counts that element's sites, in the structure's order.", "The formation energy is relative to bcc Na, double hcp La, hcp Os and O₂ molecules.", "Our list of phases has no other structure of this formula, so none was compared.", "Its gap is called direct or indirect in the zone of the magnetic cell, which is twice as large as the crystal's primitive cell and folds its bands.", "With spin–orbit coupling a gap in r²SCAN is usually too narrow, so it needn't be nearer the real one than the gap without.", "The magnetic orders were compared without spin–orbit coupling, which is strong on Os, and can change which is lowest.", "r²SCAN can choose the wrong magnetic order, or give one to a crystal that really has none."], "caution": "Some of these results are doubtful; see the notes after them.", "values": {"formation_energy_eV_per_atom": -2.654, "energy_above_hull_meV_per_atom": 0, "cohesive_energy_eV_per_atom": 6.06, "band_gap_eV": 1.36, "gap_is_direct": true, "least_direct_gap_eV": 1.36, "density_g_per_cm3": 7.24, "volume_Å3_per_atom": 13.46, "magnetic_order": "antiferromagnetic", "kind_of_order_is_decided_in_this_method": true, "net_moment_μB_per_formula_unit": 0.0, "formation_energy_with_spin_orbit_eV_per_atom": -2.656, "band_gap_with_spin_orbit_eV": 1.22, "dimensions_of_bonding": 3, "is_polar": false, "nearest_neighbours_Å": {"Os–O": 1.97, "Na–O": 2.27, "La–O": 2.39}, "neighbours": {"Na": "6 O (2 at 2.27, 2 at 2.30 and 2 at 2.33 Å) [NaO₆ octahedron, angles 86 to 94°]", "La": "8 O at 2.39 to 2.90 Å [1 more O at 3.38 Å]", "Os": "6 O (4 at 1.97 and 2 at 1.98 Å) [OsO₆ octahedron]", "O1": "1 Os at 1.97 Å, 1 Na at 2.30 Å and 3 La (1 at 2.42, 1 at 2.71 and 1 at 2.78 Å)", "O2": "1 Os at 1.98 Å, 1 Na at 2.33 Å and 3 La (1 at 2.44, 1 at 2.65 and 1 at 2.90 Å)", "O3": "1 Os at 1.97 Å, 1 Na at 2.27 Å and 2 La at 2.39 and 2.45 Å"}, "shortest_distances_of_other_pairs_Å": {"Na–La": 3.27, "La–Os": 3.3, "La–La": 3.97}, "lowest_mixture_of_other_formulas": [{"formula": "La3OsO7", "space_group": "Cmcm", "share_of_atoms": 0.733, "formation_energy_eV_per_atom": -2.988, "structure_is_from": "the Materials Project"}, {"formula": "Na3OsO4", "space_group": "P2/c", "share_of_atoms": 0.267, "formation_energy_eV_per_atom": -1.6, "structure_is_by_analogy": true}], "energy_above_that_mixture_meV_per_atom": -37}, "measured": ["Measured at 294 K: a = 5.605 Å, b = 5.944 Å, c = 9.744 Å and β = 124.53° (Gemmill et al., Inorganic Chemistry, 2005; COD 4300900). The relaxed volume is 0.7% larger. In the measured cell, the relaxed fractional coordinates put every atom within 0.02 Å of its measured place.", "Measurements find no magnetic order, by neutron scattering and μSR (with its spins frozen in short-range order; quoted by Kermarrec et al., arXiv:1410.0725, 2014).", "The measured Weiss temperature is −74 K, from the magnetic susceptibility (quoted by Aczel et al., arXiv:1209.4882, 2012).", "Measured: volume 13.38 Å³/atom (294 K, diffraction)."], "structure": {"cell": {"a": 5.619, "b": 5.951, "c": 9.771, "beta": 124.52}, "sites": [["Na", "2a", 0, 0, 0], ["La", "4e", 0.2311, 0.0641, 0.7476], ["Os", "2d", 0.5, 0, 0.5], ["O", "4e", 0.1638, 0.176, 0.4511], ["O", "4e", 0.269, 0.7215, 0.4383], ["O", "4e", 0.3765, 0.0425, 0.269]], "relaxed_in": "r²SCAN", "before_relaxation": {"source": "a measured one from the Crystallography Open Database", "space_group": "P2_1/c", "cell": {"a": 5.605, "b": 5.944, "c": 9.744, "beta": 124.53}, "sites": [["Na", "2a", 0, 0, 0], ["La", "4e", 0.232, 0.0644, 0.7481], ["Os", "2d", 0.5, 0, 0.5], ["O", "4e", 0.1647, 0.1763, 0.4521], ["O", "4e", 0.2711, 0.7212, 0.4402], ["O", "4e", 0.3744, 0.0413, 0.2694]]}}, "notes_on_the_results": {"notes": ["Through its 6 O, Na shares faces with 2 La, edges with 4 La, and corners with 2 La and 6 Os. Through its 8 O, La shares faces with 1 Na and 1 Os, edges with 2 Na, 4 La and 2 Os, and corners with 1 Na, 6 La and 1 Os. Through its 6 O, Os shares faces with 2 La, edges with 4 La, and corners with 6 Na and 2 La.", "The relaxed crystal is itself among the listed phases, one from the Materials Project, and the Materials Project or the COD lists a sample in its space group.", "Its band edges weren't searched for again with spin–orbit coupling, so its gap with that may be too wide.", "Without a U, the gap in r²SCAN of a compound with moments on an open d shell can be several times too narrow."]}, "run_times": {"relaxation_and_ground_state": ["r²SCAN single point, 6 runs (20 atoms): from 10 s (36 k-points, light settings) to 1.8 min (150 k-points, spin-polarised) on 4 vCPUs, summing to 3.0 min.", "r²SCAN single point, 8 runs (spin-polarised): from 9 s (20 atoms, 36 k-points, light settings) to 15 s (20 atoms, 192 k-points) on 16 vCPUs (AMD EPYC), summing to 1.7 min.", "r²SCAN single point (40 atoms, 96 k-points, spin-polarised): 4 s on one H100 GPU.", "r²SCAN relaxation (20 atoms, 36 k-points, spin-polarised, 5 steps): 27 s on 4 vCPUs (Intel Xeon 6975P-C).", "r²SCAN single point with band energies, 3 runs (40 atoms, spin-polarised): from 4 s (18 k-points, bands at 12 k-points) to 6 s (96 k-points, bands at 78 k-points) on one H100 GPU, summing to 14 s.", "r²SCAN+SOC single point with band energies (40 atoms, 18 k-points, bands at 12 k-points): 5.1 min on 16 vCPUs (AMD EPYC).", "Together these used 2.1 vCPU-hours and 18 s of an H100."]}}